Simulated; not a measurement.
{"formula": "SrY2GeN4", "space_group": "Cmcm", "property": "spin–orbit splittings at the band edges", "method": {"name": "r²SCAN with spin–orbit coupling", "program": "dft", "known_error": "In our tests on 11 semiconductors with no atom heavier than tellurium, r²SCAN's split-off energies were typically 5% under the measured ones (in Carrier and Wei, arXiv:cond-mat/0403409), while its gaps are usually too narrow, and its spin splittings have had only one test against measurement (Sakano et al., arXiv:1205.3005)."}, "notes": ["The bands, and so the gap, were made self-consistent with spin–orbit coupling, with no atom moved.", "The crystal has an inversion, which with time reversal keeps every level twofold, so no band's spins are split.", "Coordinates of k are in the reciprocal axes of the conventional cell.", "The remaining notes are on the crystal's structure and ground state.", "The gap in r²SCAN is typically 20 to 30% too narrow, by our tests."], "structure": {"cell": {"a": 3.396, "b": 11.894, "c": 11.767}, "sites": [["Sr", "4c", 0, 0.095, 0.25], ["Y", "8f", 0, 0.3698, 0.0391], ["Ge", "4c", 0, 0.8237, 0.25], ["N", "4a", 0, 0, 0], ["N", "4c", 0, 0.4149, 0.25], ["N", "8f", 0, 0.2606, 0.621]], "relaxed_in": "r²SCAN", "starting_structure": "a calculated one from the Alexandria database"}, "values": {"r²SCAN_gap_without_the_coupling_eV": 1.45, "r²SCAN_gap_with_the_coupling_eV": 1.45, "valence_top_at": "Γ", "conduction_bottom_at": "zone-boundary point k = (0, 1, 0)", "valence_spin_splitting_meV": 0, "valence_spin_splitting_coefficient_α_eV_Å": 0, "conduction_spin_splitting_meV": 0, "conduction_spin_splitting_coefficient_α_eV_Å": 0}, "ground_state": {"method": "r²SCAN", "program": "dft", "energy_above_hull_meV_per_atom": 68, "magnetic_order": "none"}, "notes_on_the_results": {"notes": ["Without the coupling, neither edge is a threefold level that lies clear of the other bands, so no split-off energy is given."]}, "run_times": {"this_property": ["r²SCAN+SOC single point with band energies (16 atoms, 48 k-points, with a search for the band edges over many further k-points): 15 s on 16 vCPUs (AMD EPYC)."]}}